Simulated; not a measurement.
{"formula": "BiSnBS4", "space_group": "P2_1", "property": "point defect", "of": {"defect": "Bi vacancy"}, "method": {"name": "r²SCAN+rVV10 supercell at one k-point, searched from several starting structures in PBEsol, corrected for its size, and set against HSE06's band edges", "program": "VASP 6.6.1, with our DFT code for the band edges and the permittivity, and pydefect 0.10.1 for the correction"}, "notes": ["Charges from +1 to −3 were calculated, in a supercell of 56 atoms whose images lie 11.2 Å apart. There, at one mean-value k-point, away from Γ, VASP relaxed 32 defect structures with PBEsol, and then, with r²SCAN+rVV10, the best at each charge that the defect held. A relaxation stops, often at its first step in the second functional, once it is predicted to gain under 4 meV more in the first or 8 meV in the second, and that gain is counted. One that runs out of steps may have up to 50 meV left. The size correction (after Kumagai and Oba) uses a static permittivity of 11 to 56 by axis.", "Only the nearest neighbours are listed, so longer bonds may be left out.", "The remaining notes are on the crystal's structure and ground state.", "Without spin–orbit coupling, the gap in r²SCAN+rVV10 of a compound of Pb, Bi or Po can be far wider than the real one, as it is in PbTe and Bi₂Te₃.", "With spin–orbit coupling a gap in r²SCAN+rVV10 is usually too narrow, so it needn't be nearer the real one than the gap without."], "caution": "Some of these results are doubtful; see the notes after them.", "values": {"host_band_gap_eV": 2.05, "stable_charges": [1, -1, -3], "further_charges_may_be_stable": true, "transition_levels": [{"charges": "+1/-1", "above_valence_band_eV": 0.66, "below_conduction_band_eV": 1.4}, {"charges": "-1/-3", "above_valence_band_eV": 0.93, "below_conduction_band_eV": 1.12}], "formation_energy_with_fermi_level_at_valence_band_top_eV": {"+1": 1.29, "-1": 2.6, "-3": 4.46}, "formation_energy_with_fermi_level_in_mid_gap_eV": 1.38, "growth_for_these_energies": {"favours_the_defect": "most", "chemical_potentials_from_elements_at_0_K_eV": {"Bi": -0.35}, "in_equilibrium_with": ["solid Bi₂S₃ from the Materials Project", "solid SnB₄S₇ from Alexandria", "solid Sn₂S₃ from the Materials Project"]}, "opposite_growth": {"chemical_potentials_from_elements_at_0_K_eV": {"Bi": -0.26}, "in_equilibrium_with": ["solid Bi₂S₃ from the Materials Project", "solid SnS from the Materials Project", "solid BS from our own calculations"], "adds_to_formation_energy_eV": 0.09}}, "structure": {"cell": {"a": 5.979, "b": 6.267, "c": 9.124, "beta": 107.63}, "sites": [["Bi", "2a", 0.1919, 0, 0.355], ["Sn", "2a", 0.2301, 0.0724, 0.9426], ["B", "2a", 0.3468, 0.4963, 0.3032], ["S", "2a", 0.0651, 0.4929, 0.3398], ["S", "2a", 0.0967, 0.4801, 0.9218], ["S", "2a", 0.4931, 0.251, 0.2826], ["S", "2a", 0.5035, 0.7403, 0.2988]], "relaxed_in": "r²SCAN+rVV10", "starting_structure": "a guess, made by putting other elements into another crystal's structure, and relaxing or resizing it with learned potentials"}, "ground_state": {"method": "r²SCAN+rVV10", "program": "our DFT code", "energy_above_hull_meV_per_atom": 0, "magnetic_order": "none"}, "notes_on_the_results": {"notes": ["Aligned by the mean electrostatic potential, HSE06's valence-band top lies 0.22 eV below r²SCAN+rVV10's, and its conduction-band bottom 0.16 eV above r²SCAN+rVV10's, whose gap is 1.67 eV with the supercell's settings. These values leave out spin–orbit coupling, which narrows the ground state's gap by 0.18 eV. Unless it is said below, a deep level stays put while those edges move, so its depth changes by that edge's shift.", "The level (+1/−1) is where those two charges cross, but the charge 0 may be stable between them, since its hole might trap itself in so polar a crystal, and no distortion that would trap it was calculated. The charge of +1 may not be stable at all, since the state at a charge of 0 may lie lower. The level (−1/−3) takes more than one electron at once (negative U), and there the charge −2 lies 0.25 eV higher with its hole self-trapped (and its self-interaction taken out).", "At a charge of −3, its 3 nearest S (at first 2.60 to 2.64 Å away) move by up to 0.2 Å outwards and 0.1 Å inwards. At a charge of −1, one S atom nearby moves 1.1 Å towards the site, and then has 1 S at 2.09 Å, while 2 other S atoms move 0.6 to 0.7 Å towards the site. At a charge of +1, one S atom nearby moves 2.3 Å, into the empty site, and then has 2 S at 2.09 Å.", "The following capture's numbers are only for information, and aren't settled, since one of its two states is never stable. At a charge of −2 the defect can capture an electron from the conduction-band bottom, which frees 1.37 eV. The atoms then move, by 6.0 amu^½ Å in mass-weighted distance, and give 0.69 eV to phonons, so the emission peaks at 0.68 eV. Of that relaxation, 0.26 eV is the correction for the cell's size, mostly for the ions' polarisation beyond it. The motion and its forces are only those within the cell. By the forces that set off that motion, the phonons' mean energy is 32 meV, and so the Huang–Rhys factor is 22. That makes the band 0.35 eV wide at half its height in the cold, and 0.47 eV at 300 K. The two states' parabolas cross 0.17 eV up, which is the classical barrier to capture without light. Any error in HSE06's gap passes into these energies. This capture is at the level (−2/−3), 0.68 eV above the valence-band top and 1.37 eV below the conduction-band bottom. That isn't among the levels above, since the state at a charge of −2 misses being stable by 0.25 eV where it comes nearest. In that state the hole traps itself. 37% of its orbital is on one Sn, with 32% in all on three S nearby. The Sn's 3 bonds to S, of 2.48 to 2.78 Å, shorten by between 0.08 and 0.18 Å. The Sn moves 0.31 Å relative to those neighbours.", "At a charge of −1 at least one starting structure didn't settle, or rearranged the whole cell, and is left out. At a charge of −1 or above, the vacancy's holes can bond the anions around it in many ways. So further starting structures brought those anions together, or moved one towards the empty site. The most promising new structures, if any, were also relaxed in r²SCAN+rVV10, and count where it finds them clearly lower. A still lower one isn't ruled out.", "These further numbers aren't settled. A state at a charge of 0 isn't counted, since this method can't put a further, loosely held hole on the same footing as the trapped first one. If it is counted, then by r²SCAN+rVV10's own states, at +1, 0, −1, −2 and −3, without the trapped one, the metastable (0/−1) lies 0.10 eV above the valence-band top.", "With the Fermi level at the valence-band top, the formation energy is 3.78 eV at a charge of −2. By these runs that charge is never stable.", "With the Fermi level less than 0.57 eV below the conduction-band bottom its energy is below zero, so it would form until it had pushed the Fermi level back."], "on_the_method": {"known_error": "This sort of defect wasn't checked systematically, but donors' levels deeper than 0.1 eV were 0.4 eV from measured ones on average, and anion vacancies' 0.6 eV; formation energies were 0.5 eV off for Schottky and Frenkel pairs, nearly all in halides, and a like calculation of neutral oxygen vacancies was 0.8 eV off."}}, "run_times": {"this_property": ["Our DFT code, r²SCAN single point, 2 runs (14 atoms): 10 s (30 k-points) and 26 s (120 k-points) on 4 vCPUs (AMD EPYC).", "Our DFT code, r²SCAN single point with band energies (14 atoms, 30 k-points, bands at 100 k-points): 16 s on 16 vCPUs (AMD EPYC).", "Our DFT code, r²SCAN single point with band energies, 2 runs (14 atoms, 30 k-points): 22 s (bands at 35 k-points) and 26 s (bands at 40 k-points) on 4 vCPUs (AMD EPYC).", "Our DFT code, HSE06 single point with band energies (14 atoms, 30 k-points, bands at 5 k-points): 88 s on 16 vCPUs (AMD EPYC).", "Our DFT code, r²SCAN single point with band energies (14 atoms, 60 k-points, bands at 4 k-points): 20 s on 4 vCPUs (AMD EPYC).", "Our DFT code, r²SCAN DFPT Γ-point phonons, permittivity and Born charges with their ground state (14 atoms, 60 k-points, further k-points of its own for the field's response): 61 s on 16 vCPUs (AMD EPYC).", "Our DFT code, r²SCAN DFPT Γ-point phonons with their ground state (14 atoms, 200 k-points): 87 s on 16 vCPUs (AMD EPYC).", "pydefect, finite-size charge corrections, 43 runs: 1 to 4 s each on 4 vCPUs (AMD EPYC), summing to 99 s.", "Its runs, timed or not, include those on the perfect crystal, and any on an element, but not those behind its hull of competing phases."]}}